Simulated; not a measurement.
{"formula": "Ca5Cr3O12Cl", "space_group": "P6_3", "property": "lattice thermal conductivity", "of": {"temperature_K": 600}, "method": {"name": "the phonons' Boltzmann equation with three-phonon, four-phonon and isotope scattering but none by spins, and wave-like tunnelling between branches, on forces from r²SCAN+U", "program": "The DFT code, phono3py 4.13 and FourPhonon 1.3, with our own scripts for the force constants", "known_error": "In our tests near 300 K, some in PBEsol, crystals that were too anharmonic for this method or had imaginary modes came out at 0.3 to 4 times the measured value."}, "notes": ["The crystal is taken as perfectly ordered, and any mixing of its elements on one kind of site, as in a solid solution, would usually lower the conductivity, and greatly if their masses differ widely.", "Wavevectors q are in the reciprocal axes of the conventional cell.", "The remaining notes are on the crystal's structure and ground state.", "r²SCAN+U can choose the wrong magnetic order, or give one to a crystal that really has none."], "caution": "Some of these results are doubtful; see the notes after them.", "values": {"conductivity_W_per_m_K": null}, "structure": {"cell": {"a": 10.174, "c": 6.709}, "sites": [["Ca", "2b", "1/3", "2/3", 0], ["Ca", "2b", "1/3", "2/3", 0.4986], ["Ca", "6c", 0.0336, 0.2778, 0.75], ["Cr", "6c", 0.0302, 0.6187, 0.7531], ["Cl", "2a", 0, 0, 0.3535], ["O", "6c", 0.0854, 0.7403, 0.5562], ["O", "6c", 0.0933, 0.7363, 0.9525], ["O", "6c", 0.1439, 0.5372, 0.7472], ["O", "6c", 0.1509, 0.5208, 0.2507]], "relaxed_in": "r²SCAN+U (U = 1 eV on Cr)", "starting_structure": "a calculated one from the Materials Project"}, "ground_state": {"method": "r²SCAN+U", "program": "dft", "energy_above_hull_meV_per_atom": 3, "magnetic_order": "ferrimagnetic", "kind_of_order_is_decided_in_this_method": false}, "notes_on_the_results": {"notes": ["Those differ slightly, which adds to the error of any difference between the runs, and can by itself fail a check.", "The conductivity isn't settled, since at 600 K the calculated widths of its phonons are on average 10.7% of their frequencies, and we trust this perturbation theory only up to 8%. The fitted force constants give no imaginary phonon.", "The solution itself came to 1.12 W/(m K), as a mean over directions. That and the figures below may be far off, and count as no values. In our tests, crystals that were too anharmonic mostly came out at 0.4 to 0.9 times their measured conductivities, but CuI at 4 times. The force constants were fitted to the forces in 46 randomly displaced supercells, with Born charges found by perturbation theory with PBEsol+U, on the crystal as relaxed in that, with a U of 2.8 eV on Cr.", "By direction, the solution came to 0.99 W/(m K) in the plane of a and b, and 1.37 along c.", "The forces are those of the ferrimagnetic state that was calculated, at 0 K. Its spins or orbitals then have less symmetry than the crystal, so the fit averages the force constants over their domains, and misses the harmonic forces by 2.6%. Heat that the spins carry is left out, and so is their scattering of phonons. That scattering would lower the lattice's part, above all where the spins are disordered. In our test at 300 K, MnF₂, MnO and MnTe, and NiO and Fe₂O₃ with a U, came out at 0.7 to 1.4 times their measured conductivities, but Cr₂O₃ at 3.4 times.", "The heat capacity is 2.68 MJ/(m³ K). In displacements as large as classical thermal motion's, the cubic forces are 25% of the harmonic ones. The strongest bonds set that figure, which says little of a loosely held atom. Over all the modes, most of which carry little heat, the phonons' widths are on average 10.7% of their frequencies. Four-phonon collisions make 28% of the scattering of those that carry the heat.", "Half of the heat is carried by phonons below 48 cm⁻¹, and nine tenths below 264, in a spectrum that reaches 940 and whose widest gap runs from 470 to 732. Half is carried by free paths of over 2.8 nm, in modes that hold 0.73% of the heat capacity. Half is carried by phonons that are faster than 2.6 km/s, and half by those that live longer than 0.95 ps. These medians follow whichever modes still carry the heat, so more scattering can raise them.", "By frequency, in steps of 50 cm⁻¹ from zero, the shares of the heat are 51, 25, 8, 4, 2, 2, 1, 2 and 1%, with 5% above 450. By branch, counted from the lowest at each wavevector, the first 6 carry 25, 27, 11, 4, 1 and 1%, and the other 120 together 30%.", "These are the 8 modes with the largest shares of the heat on this mesh of 175 wavevectors, each with its number of equivalent wavevectors, its frequency, speed and lifetime, and their joint share: branch 2 at q = (1/5, 0, 1/7), ×12, 31 cm⁻¹, 2.8 km/s, 3.4 ps, 6.3%; branch 1 at q = (1/5, 0, 1/7), ×12, 27 cm⁻¹, 2.7 km/s, 3.6 ps, 6.1%; branch 1 at q = (1/5, 0, 0), ×6, 19 cm⁻¹, 2.7 km/s, 5.1 ps, 5.1%; branch 1 at q = (0, 0, 1/7), ×2, 20 cm⁻¹, 3.2 km/s, 9.2 ps, 4.5%; branch 2 at q = (0, 0, 1/7), ×2, 23 cm⁻¹, 3.0 km/s, 9.1 ps, 3.8%; branch 3 at q = (0, 0, 1/7), ×2, 45 cm⁻¹, 6.0 km/s, 1.9 ps, 3.3%; branch 3 at q = (1/5, 0, 1/7), ×12, 50 cm⁻¹, 4.5 km/s, 0.77 ps, 2.6%; branch 2 at q = (1/5, 1/5, 1/7), ×12, 44 cm⁻¹, 2.6 km/s, 2.0 ps, 2.5%. The modes nearest Γ also stand for the longer waves that the mesh misses, so their shares, and those of the lowest frequencies, depend on the mesh. The four-phonon rates are sampled at random, so the lifetime and share of a mode that is scattered mostly that way can be far off.", "It would be 13% higher without four-phonon scattering, the same with one isotope of each element, and the same by relaxation times, which treat every collision as resisting the flow. Tunnelling between modes gives 72% of it, or 0.81 W/(m K), which is left out of the shares of the heat above. Our own correction for the longest sound waves, which phono3py's mesh samples poorly, gives 4% of the conductivity. In grains of 100 nm, whose walls scatter every phonon, it is 1.10 W/(m K), or 98% as much. That includes 0.81 W/(m K) of tunnelling, which was calculated again with the walls' scattering added to the modes' widths. Of the heat in those grains, tunnelling aside, half is carried below 50 cm⁻¹ and nine tenths below 279, and the lowest three branches carry 61%. With tunnelling, the conductivity within such a grain is 0.98 W/(m K) along a, 0.98 along b and 1.33 along c. Tunnelling isn't calculated again for the mean values without four-phonon scattering and with one isotope of each element, but is held at 0.81 W/(m K).", "By the fitted force constants, the lowest optical mode at Γ is 38 cm⁻¹, moving the atoms mostly along c, with 88% of its kinetic energy on Cl; and the lowest mode of the waves that double the cell, at M, is 30 cm⁻¹, moving the atoms mostly along c, with 85% of its kinetic energy on Cl. Under 40 cm⁻¹ the fit can be off by tens of cm⁻¹, and can hide a weak instability. A mode can be low because its atoms are heavy, so these shares needn't show which atom is held most loosely.", "At 600 K its phonons are strongly damped. Heat then also shifts their frequencies, which is left out, and can change the value by a third or more.", "A separate calculation of its harmonic spectrum, by frozen waves, found no imaginary mode at its own wavevectors.", "The remaining notes are on the crystal's structure and ground state.", "The crystal's relaxation began in space group P6_3/m with 42 atoms in the primitive cell, and didn't keep that symmetry.", "The magnetic order is undecided, since the lowest states are too close to rank with confidence.", "In our tests on oxides of tetravalent or pentavalent Cr, so narrow a gap in r²SCAN with a U was typically a quarter of HSE06's. So it may be several times too narrow, though the only one that we could set against measurement was too wide."]}, "run_times": {"this_property": ["Drawing of randomly displaced supercells: 4 s on 4 vCPUs (AMD EPYC).", "r²SCAN+U single point, 47 runs (spin-polarised): from 1.7 min (126 atoms, 6 k-points) to 48 min (210 atoms, 12 k-points) on 16 vCPUs, summing to 6.6 h.", "r²SCAN+U single point, with its SCF unconverged, 3 runs (210 atoms, 2 k-points, spin-polarised): 20 to 53 min each on 16 vCPUs, summing to 1.8 h.", "r²SCAN+U single point, 3 runs (210 atoms, 2 k-points, spin-polarised): 2.1 to 2.3 h each on 32 vCPUs (Intel Xeon), summing to 6.5 h.", "r²SCAN+U single point, 2 runs (spin-polarised): 16 min (210 atoms, 2 k-points) and 32 min (168 atoms, 3 k-points) on 16 vCPUs.", "PBEsol+U single point, 2 runs (42 atoms, 16 k-points, spin-polarised): 32 to 40 s each on 4 vCPUs (AMD EPYC).", "PBEsol+U single point, 2 runs (42 atoms, spin-polarised): 57 s (72 k-points) and 1.8 min (96 k-points) on 16 vCPUs (AMD EPYC).", "PBEsol+U search for the lowest filling of the orbitals (42 atoms, 9 k-points, spin-polarised, light settings): 4.8 min on 4 vCPUs (AMD EPYC).", "PBEsol+U relaxation (42 atoms, 36 k-points, spin-polarised, 8 steps): 77 s on 16 vCPUs (AMD EPYC).", "PBEsol+U single point with band energies, 2 runs (42 atoms, 72 k-points, spin-polarised): 85 s (bands at 66 k-points) and 1.7 min (bands at 21 k-points) on 16 vCPUs.", "PBEsol+U DFPT permittivity and Born charges with their ground state (42 atoms, 72 k-points, further k-points of its own for the field's response, spin-polarised): 7.4 min on 16 vCPUs (AMD EPYC).", "phono3py and FourPhonon, phonon Boltzmann transport with three-phonon scattering and randomly sampled four-phonon processes, after a fit of force constants to given forces (42 atoms, 175 three-phonon q-points): 11 min on 16 vCPUs (AMD EPYC).", "Together these used 362 vCPU-hours."]}}